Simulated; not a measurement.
{"formula": "SrWON2", "space_group": "P1", "property": "Bader charges", "method": {"name": "r²SCAN, with Bader's analysis of the density", "program": "our DFT code", "known_error": "In our tests on over 100 crystals, our DFT code's and VASP's mean charges of an element differed by 0.01 e in the median, and by about 0.3 e at most, in perchlorates, where our DFT code's match a calculation with all the electrons."}, "notes": ["Sites are numbered by element in the order of the structure's list, and are given only where an element's atoms differ by 0.05 e or more.", "A Bader charge is not an oxidation state: in a salt it's usually smaller, and in an alloy it also counts how the atoms share the space.", "Our own script averages the atoms' charges, and gives any maximum of the density on a bond between two like atoms of a non-metal or metalloid to those atoms.", "The values leave out spin–orbit coupling."], "structure": {"cell": {"a": 5.653, "b": 8.043, "c": 16.997, "alpha": 90.16, "beta": 90.39, "gamma": 89.94}, "sites": [["Sr", "1a", 0, 0, 0], ["Sr", "1a", -0.0006, 0.5005, 0.998], ["Sr", "1a", 0.0011, 0.9969, 0.6642], ["Sr", "1a", 0.472, 0.4993, 0.1652], ["Sr", "1a", 0.4786, 0.0044, 0.1673], ["Sr", "1a", 0.4926, 0.9925, 0.503], ["Sr", "1a", 0.4946, 0.4958, 0.5061], ["Sr", "1a", 0.5032, 0.0042, 0.8365], ["Sr", "1a", 0.5094, 0.496, 0.8329], ["Sr", "1a", 0.9833, 0.4971, 0.3327], ["Sr", "1a", 0.9868, 0.0009, 0.33], ["Sr", "1a", 0.999, 0.4942, 0.6666], ["W", "1a", 0.0044, 0.7521, 0.4947], ["W", "1a", 0.0121, 0.7604, 0.8378], ["W", "1a", 0.023, 0.2443, 0.8325], ["W", "1a", 0.481, 0.7579, 0.3272], ["W", "1a", 0.4842, 0.2574, 0.3367], ["W", "1a", 0.484, 0.7565, 0.674], ["W", "1a", 0.5055, 0.2601, 0.9941], ["W", "1a", 0.5161, 0.758, 0.9988], ["W", "1a", 0.5246, 0.2437, 0.6667], ["W", "1a", 0.9646, 0.7602, 0.1676], ["W", "1a", 0.9924, 0.2412, 0.4936], ["W", "1a", 0.983, 0.2461, 0.1566], ["O", "1a", -0.0017, 0.4758, 0.1867], ["O", "1a", 0.0105, 0.4778, 0.5175], ["O", "1a", 0.2293, 0.7445, 0.588], ["O", "1a", 0.227, 0.7159, 0.0906], ["O", "1a", 0.2405, 0.2041, 0.584], ["O", "1a", 0.2445, 0.212, 0.2553], ["O", "1a", 0.4582, 0.4781, 0.6585], ["O", "1a", 0.7226, 0.7258, 0.5869], ["O", "1a", 0.7355, 0.2181, 0.2583], ["O", "1a", 0.7443, 0.699, 0.4262], ["O", "1a", 0.7396, 0.7072, 0.7462], ["O", "1a", 0.9752, 0.4838, 0.8399], ["N", "1a", 0.2225, 0.2411, 0.7496], ["N", "1a", 0.2224, 0.7468, 0.9185], ["N", "1a", 0.2215, 0.2466, 0.0873], ["N", "1a", 0.2325, 0.2258, 0.9169], ["N", "1a", 0.2366, 0.7245, 0.4227], ["N", "1a", 0.2472, 0.2407, 0.4208], ["N", "1a", 0.2461, 0.7246, 0.7511], ["N", "1a", 0.2493, 0.7502, 0.2529], ["N", "1a", 0.4756, 0.4852, 0.9962], ["N", "1a", 0.4838, 0.4801, 0.3322], ["N", "1a", 0.4819, 0.9821, 0.0112], ["N", "1a", 0.4991, 0.9802, 0.6749], ["N", "1a", 0.5051, 0.9795, 0.3488], ["N", "1a", 0.7209, 0.2499, 0.7519], ["N", "1a", 0.7242, 0.745, 0.9156], ["N", "1a", 0.726, 0.2516, 0.0911], ["N", "1a", 0.7362, 0.228, 0.9211], ["N", "1a", 0.7366, 0.7163, 0.0863], ["N", "1a", 0.741, 0.2319, 0.5863], ["N", "1a", 0.755, 0.2521, 0.4198], ["N", "1a", 0.7522, 0.7386, 0.255], ["N", "1a", 0.9743, 0.9787, 0.4971], ["N", "1a", 0.9772, 0.9843, 0.8251], ["N", "1a", 0.9776, 0.986, 0.1638]], "relaxed_in": "r²SCAN", "starting_structure": "a calculated one from the Open Quantum Materials Database"}, "values": {"mean_charges_e": {"Sr": 1.59, "W": 2.69, "O": -1.32, "N": -1.48}, "charges_of_unlike_sites_e": {"Sr1": 1.57, "Sr2": 1.58, "Sr3": 1.59, "Sr4": 1.6, "Sr5": 1.59, "Sr6": 1.59, "Sr7": 1.62, "Sr8": 1.56, "Sr9": 1.59, "Sr10": 1.6, "Sr11": 1.58, "Sr12": 1.62, "W1": 2.74, "W2": 2.63, "W3": 2.68, "W4": 2.59, "W5": 2.75, "W6": 2.79, "W7": 2.59, "W8": 2.61, "W9": 2.7, "W10": 2.69, "W11": 2.75, "W12": 2.68, "O1": -1.31, "O2": -1.31, "O3": -1.33, "O4": -1.33, "O5": -1.35, "O6": -1.32, "O7": -1.31, "O8": -1.35, "O9": -1.32, "O10": -1.3, "O11": -1.3, "O12": -1.31, "N1": -1.46, "N2": -1.45, "N3": -1.45, "N4": -1.51, "N5": -1.46, "N6": -1.49, "N7": -1.53, "N8": -1.45, "N9": -1.45, "N10": -1.41, "N11": -1.48, "N12": -1.46, "N13": -1.48, "N14": -1.47, "N15": -1.49, "N16": -1.48, "N17": -1.49, "N18": -1.53, "N19": -1.51, "N20": -1.45, "N21": -1.52, "N22": -1.49, "N23": -1.48, "N24": -1.48}, "mean_basin_volumes_Å3": {"Sr": 15.6, "W": 9.6, "O": 12.5, "N": 13.3}}, "ground_state": {"method": "r²SCAN", "program": "our DFT code", "energy_above_hull_meV_per_atom": 13, "magnetic_order": "none"}, "notes_on_the_results": {"notes": ["The remaining notes are on the crystal's structure and ground state.", "The crystal lies 13 meV per atom above another structure of this formula, one from OQMD in space group P1 too but with its atoms arranged differently.", "At its size, the gap in r²SCAN is typically 20 to 40% too narrow, by our tests, and can be under half the real one."]}, "run_times": {"this_property": ["Our DFT code, r²SCAN single point with Bader charges (60 atoms, 60 k-points): 60 s on 16 vCPUs (AMD EPYC)."]}}